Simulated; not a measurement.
{"formula": "Pu2H3Cl", "space_group": "P-3m1", "property": "plasma frequency and Fermi velocity", "method": {"name": "r²SCAN", "program": "The DFT code and BoltzTraP2 26.3.1", "known_error": "In our tests on 28 metals, its plasma frequencies missed the measured ones by 13% in the median and were mostly too high, most of all in the magnets Fe and FeSn, at 1.7 and 2.6 times the measured."}, "notes": ["BoltzTraP2 interpolated the bands from 356 irreducible k-points. The sums over the Fermi surface are at 300 K, without spin–orbit coupling. The plasma frequency is Drude's, unscreened. All electrons are taken to have one mean free path λ, which isn't calculated. Correlations that make electrons heavier are left out.", "In reality an actinide's 5f bands are much changed by spin–orbit coupling and by correlation, which are left out, so these figures are only a rough guide wherever those bands reach the Fermi level.", "These are the figures of the magnetic order that is given, and can change much with that order.", "The remaining notes are on the crystal's structure and ground state.", "A partly filled 5f shell has several states in r²SCAN, and a calculation can end in one that is up to 0.1 eV per atom above the lowest, with another gap and another ranking of the magnetic orders. In our tests, r²SCAN's volumes for metals with moments on plutonium ran from 6% too small to 10% too large.", "The ground state's moments on plutonium are the spins alone, without the orbital moments that spin–orbit coupling brings. The real moments on plutonium, and their order, may be quite different, and in many such metals they vanish.", "DFT can miss strong correlation in the 5f bands of plutonium, so the real states at the Fermi level may be quite different.", "r²SCAN can give a metal moments that are too large, or that the real one lacks, and can choose the wrong order."], "caution": "Some of these results are doubtful; see the notes after them.", "values": {"plasma_frequency_eV": 0.57, "rms_fermi_velocity_1e5_m_per_s": 0.54, "resistivity_times_mean_free_path_1e-16_ohm_m2": 102, "lowest_plasma_frequency_eV": 0.05, "highest_plasma_frequency_eV": 0.69, "resistivity_times_mean_free_path_along_best_axis_1e-16_ohm_m2": 68.8, "resistivity_times_mean_free_path_along_worst_axis_1e-16_ohm_m2": null}, "structure": {"cell": {"a": 3.914, "c": 6.68}, "sites": [["Pu", "2d", "1/3", "2/3", 0.199], ["H", "1a", 0, 0, 0], ["H", "2d", "1/3", "2/3", 0.8481], ["Cl", "1b", 0, 0, 0.5]], "relaxed_in": "r²SCAN", "starting_structure": "a calculated one from the Alexandria database"}, "ground_state": {"method": "r²SCAN", "program": "dft", "energy_above_hull_meV_per_atom": 58, "magnetic_order": "antiferromagnetic"}, "notes_on_the_results": {"notes": ["The plasma frequency is 0.69 eV in the ab plane and 0.05 along c, with a root mean square of 0.57. On their own k-mesh, these sums have 0.62 states per eV and atom at the Fermi level.", "The resistivity times λ is 68.8 × 10⁻¹⁶ Ω m² in the ab plane and 4200 along c, with a harmonic mean of 102. A product of over 999 isn't given as a value, since it is only rough, and the k-mesh's noise can make it far too low.", "A plasma frequency under 0.2 eV may be mostly the k-mesh's noise."]}, "run_times": {"this_property": ["r²SCAN single point with band energies, 5 runs (12 atoms, 676 k-points, spin-polarised): from 30 s (bands at 69 k-points) to 67 s (bands at 320 k-points) on 16 vCPUs (Intel Xeon), summing to 4.3 min.", "BoltzTraP2, band interpolation and Boltzmann transport, 3 runs (12 atoms): from 3 s (12 bands, 69 irreducible k-points) to 3 s (10 bands, 356 irreducible k-points) on 4 vCPUs (AMD EPYC), summing to 9 s.", "Together these used 69 vCPU-minutes."]}}